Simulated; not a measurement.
{"formula": "YSF", "space_group": "Pnma", "property": "spin–orbit splittings at the band edges", "method": {"name": "r²SCAN with spin–orbit coupling", "program": "dft", "known_error": "In our tests on 11 semiconductors with no atom heavier than tellurium, r²SCAN's split-off energies were typically 5% under the measured ones (in Carrier and Wei, arXiv:cond-mat/0403409), while its gaps are usually too narrow, and its spin splittings have had only one test against measurement (Sakano et al., arXiv:1205.3005)."}, "notes": ["The bands, and so the gap, were made self-consistent with spin–orbit coupling, with no atom moved.", "The crystal has an inversion, which with time reversal keeps every level twofold, so no band's spins are split.", "Coordinates of k are in the reciprocal axes of the conventional cell.", "The remaining notes are on the crystal's structure and ground state.", "The gap in r²SCAN is typically 20 to 30% too narrow, by our tests."], "caution": "The crystal's structure or ground state is in some doubt; see the notes after the results.", "structure": {"cell": {"a": 11.446, "b": 4.02, "c": 5.347}, "sites": [["Y", "4c", 0.1467, 0.25, 0.0271], ["S", "4c", 0.1803, 0.25, 0.5269], ["F", "4c", 0.446, 0.25, 0.5546]], "relaxed_in": "r²SCAN", "starting_structure": "a calculated one from the Open Quantum Materials Database"}, "values": {"r²SCAN_gap_without_the_coupling_eV": 3.53, "r²SCAN_gap_with_the_coupling_eV": 3.52, "valence_top_at": "Γ", "conduction_bottom_at": "near k = (0, 0.33, 0)", "valence_spin_splitting_meV": 0, "valence_spin_splitting_coefficient_α_eV_Å": 0, "conduction_spin_splitting_meV": 0, "conduction_spin_splitting_coefficient_α_eV_Å": 0}, "ground_state": {"method": "r²SCAN", "program": "dft", "energy_above_hull_meV_per_atom": 30, "magnetic_order": "none"}, "notes_on_the_results": {"notes": ["Without the coupling, neither edge is a threefold level that lies clear of the other bands, so no split-off energy is given.", "The remaining notes are on the crystal's structure and ground state.", "The crystal lies 30 meV per atom above another structure of this formula, one from the Materials Project in space group P4/nmm."]}, "run_times": {"this_property": ["r²SCAN+SOC single point with band energies (12 atoms, 40 k-points, with a search for the band edges over many further k-points): 16 s on 16 vCPUs (AMD EPYC)."]}}